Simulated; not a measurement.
{"formula": "LiTlPuCl6", "space_group": "P-31c", "property": "effective masses", "method": {"name": "r²SCAN+rVV10 without spin–orbit coupling or phonons, as the bare bands' conductivity masses, averaged over each edge's carriers at 300 K", "program": "The DFT code and BoltzTraP2 26.3.1", "known_error": "We have no test on magnets or on bands as narrow as its electrons', whose masses depend strongly on the functional, and whose real carriers often hop as small polarons."}, "notes": ["A carrier's mass is the harmonic mean over directions.", "The distance to the next band is the least at one k-point, among the states within 0.1 eV of the edge.", "The masses are averaged over magnetic domains.", "A density-of-states mass is that of one band with both spins which would hold as many carriers.", "The moments are held in their order, which a real crystal may have lost at 300 K. Another order, even of nearly the same energy, can halve or double a heavy mass.", "In reality an actinide's 5f bands are much changed by spin–orbit coupling and by correlation, which are left out, so the figures for any edge that is made of them are only a rough guide.", "Coordinates of k are in the reciprocal axes of the conventional cell.", "The remaining notes are on the crystal's structure and ground state.", "A partly filled 5f shell has several states in r²SCAN, and a calculation can end in one that is up to 0.1 eV per atom above the lowest, with another gap and another ranking of the magnetic orders.", "r²SCAN puts the filled 5f levels of plutonium too high and the empty ones too low, so the real gap may be much wider than r²SCAN's, as it was by 1.5 to 2 eV in our tests of three dioxides.", "r²SCAN+rVV10 can choose the wrong magnetic order, or give one to a crystal that really has none."], "caution": "Some of these results are doubtful; see the notes after them.", "structure": {"cell": {"a": 6.716, "c": 13.455}, "sites": [["Li", "2c", "1/3", "2/3", 0.25], ["Tl", "2b", 0, 0, 0], ["Pu", "2d", "2/3", "1/3", 0.25], ["Cl", "12i", -0.0048, 0.3679, 0.6409]], "relaxed_in": "r²SCAN+rVV10", "starting_structure": "a calculated one from the Alexandria database"}, "values": {"electron_mass_mₑ": 22, "electron_masses_by_direction_mₑ": {"in the ab plane": 20, "along c": 26}, "electron_density_of_states_mass_mₑ": 11, "effective_density_of_conduction_states_at_300_K_per_cm3": 9.6e+20, "conduction_bottom_at": "M", "distance_to_the_next_conduction_band_of_its_spin_eV": 0.0, "distance_to_the_conduction_bottom_of_the_other_spin_eV": 1.06, "hole_mass_mₑ": 2.6, "hole_masses_by_direction_mₑ": {"in the ab plane": 3.2, "along c": 1.9}, "hole_density_of_states_mass_mₑ": 2.9, "effective_density_of_valence_states_at_300_K_per_cm3": 1.3e+20, "valence_top_at": "Γ", "distance_to_the_next_valence_band_of_its_spin_eV": 0.01, "distance_to_the_valence_top_of_the_other_spin_eV": 0.01}, "ground_state": {"method": "r²SCAN+rVV10", "program": "dft", "energy_above_hull_meV_per_atom": 24, "magnetic_order": "ferromagnetic", "kind_of_order_is_decided_in_this_method": false}, "notes_on_the_results": {"notes": ["HSE06 puts the conduction bottom near k = (0.49, −0.24, 0.06), so the electrons' masses may differ from these.", "The gap of these bands, 1.00 eV, is well under HSE06's, 1.83, so their edges may be other states than the real ones, or have other shapes.", "The remaining notes are on the crystal's structure and ground state.", "The ground state's moments on plutonium are the spins alone, without the orbital moments that spin–orbit coupling brings. The real moments on plutonium, and their order, may be quite different, or they may vanish.", "The magnetic order is undecided, since the lowest states are too close to rank with confidence.", "A distortion to a lower symmetry strains the crystal by up to 1.3% and shifts atoms by up to 0.05 Å, which is averaged out in the structure that is given."]}, "run_times": {"this_property": ["r²SCAN+rVV10 single point with band energies, 7 runs (18 atoms, 96 k-points, spin-polarised): from 83 s (bands at 1 k-point) to 2.7 min (bands at 320 k-points) on 16 vCPUs, summing to 15 min.", "BoltzTraP2, band interpolation and Boltzmann transport (18 atoms, 12 bands, 633 irreducible k-points): 24 s on 4 vCPUs (Intel Xeon).", "Together these used 3.9 vCPU-hours."]}}